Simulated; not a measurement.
{"formula": "Sc4NiPt2", "space_group": "R-3m", "property": "Bader charges", "method": {"name": "r²SCAN, with Bader's analysis of the density", "program": "our DFT code", "known_error": "In our tests on over 100 crystals, our DFT code's and VASP's mean charges of an element differed by 0.01 e in the median, and by about 0.3 e at most, in perchlorates, where our DFT code's match a calculation with all the electrons."}, "notes": ["A Bader charge is not an oxidation state: in a salt it's usually smaller, and in an alloy it also counts how the atoms share the space.", "Our own script averages the atoms' charges, and gives any maximum of the density on a bond between two like atoms of a non-metal or metalloid to those atoms.", "Electrons between the atoms, as in an electride, count as an atom's unless the density has a maximum there.", "The values leave out spin–orbit coupling."], "values": {"mean_charges_e": {"Sc": 1.57, "Ni": -1.06, "Pt": -2.62}, "mean_basin_volumes_Å3": {"Sc": 11.4, "Ni": 18.7, "Pt": 34.2}}, "structure": {"cell": {"a": 4.554, "c": 22.183}, "sites": [["Sc", "6c", 0, 0, 0.1256], ["Sc", "6c", 0, 0, 0.3762], ["Ni", "3a", 0, 0, 0], ["Pt", "6c", 0, 0, 0.2517]], "relaxed_in": "r²SCAN", "starting_structure": "a calculated one from the Alexandria database"}, "ground_state": {"method": "r²SCAN", "program": "our DFT code", "energy_above_hull_meV_per_atom": 9, "magnetic_order": "none"}, "run_times": {"this_property": ["Our DFT code, r²SCAN single point with Bader charges (7 atoms, 864 k-points): 26 s on 4 vCPUs (AMD EPYC)."]}}